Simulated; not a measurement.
{"formula": "Ca4AsPO", "space_group": "I4mm", "property": "point defect", "of": {"defect": "As vacancy"}, "method": {"name": "r²SCAN supercell at one k-point, searched from several starting structures in PBEsol, corrected for its size, and set against HSE06's band edges", "program": "VASP 6.6.1, with our DFT code for the band edges and the permittivity, and pydefect 0.10.1 for the correction", "known_error": "Seven anion vacancies' levels were 0.6 eV from measured ones on average; formation energies were 0.5 eV off for Schottky and Frenkel pairs, nearly all in halides, and a like calculation of neutral oxygen vacancies was 0.8 eV off."}, "notes": ["Charges from +3 to +1 were calculated, in a supercell of 49 atoms whose images lie 10.1 Å apart. There, at one mean-value k-point, away from Γ, VASP relaxed six defect structures with PBEsol, and then, with r²SCAN, the best at each charge that the defect held. A relaxation stops, often at its first step in the second functional, once it is predicted to gain under 4 meV more in the first or 8 meV in the second, and that gain is counted. One that runs out of steps may have up to 50 meV left. The size correction (after Kumagai and Oba) uses a static permittivity of 21 to 24 by axis.", "The remaining notes are on the crystal's structure and ground state.", "The gap in r²SCAN is typically 20 to 30% too narrow, by our tests."], "caution": "Some of these results are doubtful; see the notes after them.", "values": {"host_band_gap_eV": 2.03, "stable_charges": [3, 2, 1, 0], "further_charges_may_be_stable": true, "transition_levels": [{"charges": "+3/+2", "above_valence_band_eV": 0.18, "below_conduction_band_eV": 1.85}, {"charges": "+2/+1", "above_valence_band_eV": 0.96, "below_conduction_band_eV": 1.07}, {"charges": "+1/0", "above_valence_band_eV": 2.02, "below_conduction_band_eV": 0.01, "kind": "shallow donor"}], "formation_energy_with_fermi_level_at_valence_band_top_eV": {"+3": -2.03, "+2": -1.85, "+1": -0.89, "0": 1.14}, "formation_energy_with_fermi_level_in_mid_gap_eV": 0.13, "growth_for_these_energies": {"favours_the_defect": "most", "chemical_potentials_from_elements_at_0_K_eV": {"As": -3.62}, "in_equilibrium_with": ["elemental Ca", "solid Ca₄As₂O from the Materials Project", "solid CaO from the Materials Project"]}, "opposite_growth": {"chemical_potentials_from_elements_at_0_K_eV": {"As": -0.95}, "in_equilibrium_with": ["solid Ca₄As₂O from the Materials Project", "solid Ca₄P₂O from the Materials Project", "solid CaO from the Materials Project", "solid CaP from the Materials Project"], "adds_to_formation_energy_eV": 2.66}, "unpaired_electrons": {"+3": 0, "+2": 1, "+1": 0}, "capture_of_a_carrier": {"charge_before": 2, "captures": "electron", "zero_phonon_line_eV": 1.07, "relaxation_energy_eV": 0.4, "mean_phonon_energy_meV": 32, "huang_rhys_factor": 12.6, "classical_barrier_to_nonradiative_capture_eV": 0.28, "emission_peak_if_radiative_eV": 0.67, "emission_width_at_300_K_eV": 0.36}}, "structure": {"cell": {"a": 4.508, "c": 15.245}, "sites": [["Ca", "2a", 0, 0, 0], ["Ca", "2a", 0, 0, 0.3455], ["Ca", "4b", 0, 0.5, 0.1679], ["As", "2a", 0, 0, 0.8071], ["P", "2a", 0, 0, 0.5342], ["O", "2a", 0, 0, 0.164]], "relaxed_in": "r²SCAN", "starting_structure": "a calculated one from the Alexandria database"}, "ground_state": {"method": "r²SCAN", "program": "our DFT code", "energy_above_hull_meV_per_atom": 1, "magnetic_order": "none"}, "notes_on_the_results": {"notes": ["Aligned by the mean electrostatic potential, HSE06's valence-band top lies 0.26 eV below r²SCAN's, and its conduction-band bottom 0.14 eV above r²SCAN's, whose gap is 1.63 eV with the supercell's settings. Unless it is said below, a deep level stays put while those edges move, so its depth changes by that edge's shift.", "The level (+1/0) is shallow: no supercell had that charge, and a hydrogen-like model with a calculated band mass of 0.32 free-electron masses binds it by under 0.01 eV.", "At a charge of +3, its 9 nearest Ca (at first 2.94 to 3.24 Å away) move about 0.25 Å outwards. At a charge of +2, with one unpaired electron, its 9 nearest Ca (at first 2.94 to 3.24 Å away) move by up to 0.2 Å outwards. At a charge of +1, its 9 nearest Ca (at first 2.94 to 3.24 Å away) move by up to 0.2 Å outwards and 0.1 Å inwards.", "At a charge of +2 the defect can capture an electron from the conduction-band bottom, which frees 1.07 eV. The atoms then move, by 1.9 amu^½ Å in mass-weighted distance, and give 0.40 eV to phonons, so the emission peaks at 0.67 eV. Of that relaxation, 0.23 eV is the correction for the cell's size, mostly for the ions' polarisation beyond it. The motion and its forces are only those within the cell. By the forces that set off that motion, the phonons' mean energy is 32 meV, and so the Huang–Rhys factor is 13. That makes the band 0.27 eV wide at half its height in the cold, and 0.36 eV at 300 K. The two states' parabolas cross 0.28 eV up, which is the classical barrier to capture without light. Any error in HSE06's gap passes into these energies. Stiff modes rule the phonons' mean energy, so the Huang–Rhys factor is a lower bound. In our tests in GaN, this method's emission peaks were 0.15 to 0.9 eV too low.", "No run was made at a charge of 0, so a deeper state there isn't ruled out. No run was made at a negative charge, since the search stops where PBEsol shows no level of the defect's own for more electrons, so such a state isn't ruled out. That near the valence-band top, and at so high a charge, (+3/+2) may not lie in the gap at all, given the error of the correction for the cell's size. No search was made for a distortion that traps its electron on the host's atoms, and one so light is taken to stay free.", "O₂ is taken as no richer than at 1000 K and 1 bar, and all else is at 0 K. With the Fermi level less than 0.92 eV above the valence-band top its energy is below zero, so it would form until it had pushed the Fermi level back.", "The level (+3/+2) lies inside r²SCAN's own valence band, and would leave the gap if it moved with that edge to HSE06's."]}, "run_times": {"this_property": ["Our DFT code, r²SCAN single point (7 atoms, 75 k-points): 5 s on 4 vCPUs (Intel Xeon).", "Our DFT code, HSE06 single point with band energies (7 atoms, 75 k-points, bands at 1 k-point): 16 s on 16 vCPUs (AMD EPYC).", "Our DFT code, r²SCAN single point with band energies (7 atoms, 147 k-points, bands at 4 k-points): 6 s on 4 vCPUs (Intel Xeon).", "Our DFT code, r²SCAN DFPT Γ-point phonons, permittivity and Born charges with their ground state (7 atoms, 100 k-points, 600-point k-mesh for the density and further k-points of its own for the field's response): 45 s on 16 vCPUs (Intel Xeon).", "pydefect, finite-size charge corrections, 11 runs: 1 to 3 s each on 4 vCPUs (AMD EPYC), summing to 22 s.", "Its runs, timed or not, include those on the perfect crystal, and any on an element, but not those behind its hull of competing phases."]}}